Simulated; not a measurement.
{"formula": "TiVSb", "space_group": "Pmmn", "property": "Bader charges", "method": {"name": "r²SCAN, with Bader's analysis of the density", "program": "our DFT code", "known_error": "In our tests on over 100 crystals, our DFT code's and VASP's mean charges of an element differed by 0.01 e in the median, and by about 0.3 e at most, in perchlorates, where our DFT code's match a calculation with all the electrons."}, "notes": ["A Bader charge is not an oxidation state: in a salt it's usually smaller, and in an alloy it also counts how the atoms share the space.", "Our own script averages the atoms' charges, and gives any maximum of the density on a bond between two like atoms of a non-metal or metalloid to those atoms.", "Electrons between the atoms, as in an electride, count as an atom's unless the density has a maximum there.", "The values leave out spin–orbit coupling.", "The remaining notes are on the crystal's structure and ground state.", "r²SCAN's large moments on V made several metals' volumes over 5% too large in our tests."], "caution": "The crystal's structure or ground state is in some doubt; see the notes after the results.", "values": {"mean_charges_e": {"Ti": 1.12, "V": 0.45, "Sb": -1.57}, "mean_basin_volumes_Å3": {"Ti": 12.3, "V": 13.4, "Sb": 28.0}}, "structure": {"origin_choice": 2, "cell": {"a": 3.607, "b": 4.18, "c": 7.129}, "sites": [["Ti", "2a", 0.25, 0.25, 0.1644], ["V", "2b", 0.25, 0.75, 0.5168], ["Sb", "2a", 0.25, 0.25, 0.7743]], "relaxed_in": "r²SCAN", "starting_structure": "a calculated one from the Alexandria database"}, "ground_state": {"method": "r²SCAN", "program": "our DFT code", "energy_above_hull_meV_per_atom": 20, "magnetic_order": "antiferromagnetic"}, "notes_on_the_results": {"notes": ["The remaining notes are on the crystal's structure and ground state.", "Only some starts reach its moments, and DFT often gives such a metal moments that the real one lacks, so this one's may not be real."]}, "run_times": {"this_property": ["Our DFT code, r²SCAN single point with Bader charges (6 atoms, 800 k-points, spin-polarised): 2.1 min on 4 vCPUs (AMD EPYC)."]}}